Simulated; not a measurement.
{"material": "amorphous In₈₆Zn₈Al₆ oxide", "family": "amorphous oxide semiconductors", "design": {"base": "In", "second": "Zn", "second_percent": 8, "third": "Al", "third_percent": 6, "fourth": null, "fourth_percent": 0}, "nominal_atomic_percent": {"Al": 2.44, "In": 34.96, "O": 59.35, "Zn": 3.25}, "method": "One cell of this glass, which learned potentials quenched from the melt and DFT then relaxed. One cell's values scatter about the glass's. Springs kept the hot anions from pairing. So fast a quench leaves more disorder than a real glass has, and the composition may really crystallise or unmix. VASP then calculated the cells in r²SCAN+rVV10 at one k-point, without spin. A cell counts as relaxed if no force is over 0.15 eV/Å. A learned potential proposes how the ions follow a strain or a field, and directions in which it slides are pinned. That can leave one cell's modulus a fifth too high. The moduli are Voigt's averages, an upper bound. Neighbours are counted within 1.32 times the cation's usual distance to its three nearest anions, and their means are over the cations. The mean bond length averages each kind of bond's median. The formation energy is from the elements' crystals and molecules, whose runs had their own cutoff and k-meshes, with no correction. The electrons' responses are plain r²SCAN's. The spectrum is of independent electrons on a finer mesh, with the empty bands raised by HSE06's shift. Tauc's line is fitted where α is 30,000 to 200,000 per cm, and no gap is given where it ends well below the cells' lowest transitions. The index is at 633 nm, from ε∞ in a finite field, with that spectrum's dispersion.", "check_against_measurements": {"summary": "Against measurements on dense films and bulk glasses of oxides and oxynitrides, this method's mean error, and its root-mean-square error in a change, were: density 1% low and 5% (45 cases); Young's modulus 18% low and 21% (29 cases); index 1% high and 3% (34 cases); dielectric constant κ 3% low and 37% (76 cases); Tauc gap 13% low and 23% (31 cases, and 1 with no value). Over amorphous materials of all sorts, they were 1% high and 2% for 50 bond lengths, and 1% high and 13% for 53 coordination numbers. No formation energy or thermal conductivity was compared.", "properties": {"density": {"bar": "met", "least_change_taken_as_resolved": "12%"}, "Young's modulus": {"bar": "missed, with an error in a change of 21% (23% among films), against a bar of 11% and 64% for predicting no change", "least_change_taken_as_resolved": "26%"}, "refractive index": {"bar": "missed, with an error in a change of 4.1% among films, against a bar of 3.5% and 19% for predicting no change", "least_change_taken_as_resolved": "7%"}, "dielectric constant κ": {"bar": "missed, with an error in a change of 37% (45% among films), against a bar of 15% and 90% for predicting no change", "least_change_taken_as_resolved": "57%"}, "mean bond length": {"bar": "missed, with an error in a change of 2.7% among films, against a bar of 2% and 22% for predicting no change", "least_change_taken_as_resolved": "4%"}, "mean coordination number": {"bar": "missed, with an error in a change of 13% (15% among films), against a bar of 10% and 69% for predicting no change", "least_change_taken_as_resolved": "17%"}}}, "atoms_in_the_cell": {"Al": 3, "In": 35, "O": 60, "Zn": 3}, "density_g_per_cm3": 6.775, "youngs_modulus_gpa": 122.627, "mean_coordination": 5.634, "mean_bond_length_angstrom": 2.145, "formation_energy_ev_per_atom": -1.879, "bulk_modulus_gpa": 115.425, "shear_modulus_gpa": 46.347, "failures": [], "structure_from_the_learned_potential": {"cubic_cell_side_angstrom": 10.888, "positions_angstrom": {"Al": [[0.484, 0.834, 6.839], [7.203, 3.742, 5.022], [4.871, 1.662, 1.124]], "In": [[7.226, 10.427, 0.758], [6.398, 2.152, 9.093], [8.846, 10.455, 4.486], [5.533, 10.162, 3.609], [9.878, 8.25, 2.309], [6.999, 7.472, 2.372], [8.216, 8.128, 9.653], [1.271, 8.858, 9.211], [4.804, 4.524, 2.263], [7.099, 4.74, 10.821], [4.665, 7.625, 0.039], [4.44, 4.811, 5.408], [1.57, 6.088, 4.253], [1.333, 9.925, 3.74], [1.963, 2.879, 1.641], [5.357, 10.045, 8.993], [6.648, 5.103, 7.772], [9.041, 5.878, 5.243], [8.894, 10.854, 8.284], [10.657, 2.609, 4.096], [10.343, 5.97, 9.222], [1.569, 3.954, 6.995], [10.326, 0.304, 0.78], [9.839, 5.167, 2.243], [2.691, 10.079, 0.844], [1.619, 6.138, 0.73], [1.677, 1.616, 9.573], [3.013, 1.634, 4.291], [6.135, 1.266, 6.136], [3.192, 10.325, 6.654], [3.515, 7.168, 7.544], [10.581, 8.301, 6.393], [3.846, 7.848, 3.174], [7.671, 2.257, 2.441], [6.546, 8.346, 6.255]], "O": [[7.95, 6.057, 9.231], [5.62, 4.081, 9.314], [0.47, 6.713, 2.423], [5.477, 6.397, 6.666], [0.397, 2.194, 0.338], [6.002, 0.686, 2.186], [10.361, 9.02, 4.318], [8.674, 6.654, 3.307], [10.156, 8.061, 8.548], [3.931, 2.557, 2.597], [9.442, 1.131, 3.302], [4.19, 6.385, 9.335], [3.54, 9.295, 9.924], [5.711, 8.101, 4.279], [10.478, 1.413, 8.43], [5.829, 3.471, 6.359], [7.084, 2.099, 4.436], [3.556, 5.73, 3.542], [8.429, 3.968, 1.376], [6.102, 4.734, 3.993], [0.459, 9.714, 1.833], [8.047, 9.502, 2.566], [7.771, 1.582, 7.531], [1.081, 10.531, 10.373], [2.45, 3.395, 8.813], [2.259, 8.127, 4.438], [1.631, 0.206, 5.425], [2.894, 3.314, 5.434], [1.373, 6.846, 9.691], [0.1, 6.33, 5.652], [5.864, 6.059, 1.123], [7.313, 9.419, 8.057], [1.936, 0.513, 7.861], [8.491, 7.624, 6.184], [3.029, 4.551, 0.763], [1.316, 1.445, 3.079], [8.966, 10.07, 10.278], [5.913, 3.14, 1.045], [0.181, 2.451, 6.103], [3.296, 10.203, 2.841], [0.769, 4.184, 3.058], [6.355, 8.816, 10.42], [5.788, 0.756, 10.529], [8.505, 1.299, 0.773], [10.055, 10.462, 6.528], [8.211, 3.336, 9.511], [8.657, 7.42, 0.772], [4.645, 8.952, 7.215], [5.039, 0.893, 7.89], [4.441, 0.368, 5.128], [10.671, 5.015, 0.206], [10.651, 4.468, 7.921], [2.703, 5.693, 6.355], [5.351, 8.716, 1.869], [3.197, 1.331, 0.407], [1.832, 8.59, 7.23], [8.974, 4.017, 4.074], [8.133, 4.445, 6.453], [6.971, 10.307, 5.287], [2.902, 7.748, 1.239]], "Zn": [[9.633, 3.134, 10.801], [9.323, 3.039, 7.756], [3.698, 4.526, 9.697]]}}, "structure_relaxed_by_dft": {"cubic_cell_side_angstrom": 10.881, "positions_angstrom": {"Al": [[0.479, 0.84, 6.836], [7.208, 3.726, 5.011], [4.87, 1.661, 1.121]], "In": [[7.219, 10.411, 0.758], [6.407, 2.153, 9.103], [8.844, 10.46, 4.489], [5.539, 10.166, 3.608], [9.881, 8.241, 2.307], [6.995, 7.46, 2.378], [8.21, 8.124, 9.645], [1.243, 8.866, 9.205], [4.797, 4.519, 2.26], [7.094, 4.748, 10.819], [4.664, 7.618, 0.04], [4.436, 4.811, 5.403], [1.572, 6.089, 4.259], [1.337, 9.924, 3.744], [1.964, 2.877, 1.639], [5.354, 10.037, 8.988], [6.643, 5.096, 7.77], [9.028, 5.872, 5.241], [8.893, 10.848, 8.294], [10.656, 2.6, 4.087], [10.331, 5.966, 9.221], [1.557, 3.965, 6.988], [10.316, 0.314, 0.812], [9.837, 5.161, 2.237], [2.692, 10.075, 0.841], [1.621, 6.132, 0.726], [1.663, 1.616, 9.573], [3.013, 1.635, 4.288], [6.125, 1.266, 6.141], [3.191, 10.328, 6.661], [3.504, 7.169, 7.547], [10.578, 8.297, 6.387], [3.843, 7.85, 3.171], [7.671, 2.263, 2.431], [6.54, 8.341, 6.253]], "O": [[7.939, 6.059, 9.225], [5.611, 4.077, 9.311], [0.478, 6.706, 2.426], [5.473, 6.392, 6.658], [0.394, 2.196, 0.355], [6.006, 0.696, 2.185], [10.356, 9.017, 4.316], [8.673, 6.645, 3.308], [10.141, 8.066, 8.54], [3.935, 2.553, 2.596], [9.45, 1.117, 3.266], [4.198, 6.38, 9.326], [3.536, 9.289, 9.916], [5.706, 8.088, 4.275], [10.475, 1.42, 8.433], [5.823, 3.461, 6.345], [7.103, 2.07, 4.438], [3.557, 5.728, 3.543], [8.426, 3.968, 1.368], [6.107, 4.716, 3.978], [0.469, 9.698, 1.833], [8.051, 9.493, 2.561], [7.765, 1.574, 7.528], [1.07, 10.534, 10.378], [2.428, 3.399, 8.812], [2.26, 8.125, 4.451], [1.626, 0.222, 5.427], [2.883, 3.319, 5.428], [1.366, 6.854, 9.685], [0.095, 6.314, 5.654], [5.855, 6.056, 1.13], [7.307, 9.42, 8.05], [1.925, 0.506, 7.866], [8.486, 7.626, 6.175], [3.035, 4.549, 0.765], [1.315, 1.427, 3.062], [8.972, 10.053, 10.287], [5.912, 3.143, 1.035], [0.165, 2.454, 6.101], [3.306, 10.198, 2.841], [0.776, 4.175, 3.055], [6.352, 8.796, 10.406], [5.782, 0.75, 10.524], [8.491, 1.308, 0.748], [10.046, 10.464, 6.527], [8.2, 3.351, 9.491], [8.659, 7.384, 0.77], [4.643, 8.945, 7.211], [5.02, 0.896, 7.89], [4.438, 0.366, 5.13], [10.673, 5.005, 0.203], [10.634, 4.482, 7.899], [2.695, 5.693, 6.357], [5.362, 8.726, 1.858], [3.2, 1.337, 0.403], [1.825, 8.591, 7.228], [8.959, 3.99, 4.067], [8.128, 4.436, 6.446], [6.967, 10.297, 5.287], [2.905, 7.736, 1.242]], "Zn": [[9.63, 3.131, 10.776], [9.315, 3.039, 7.729], [3.695, 4.52, 9.691]]}}, "run_times": ["melt and quench on the learned potential PET-MAD-S 1.6 (with VASP's single points, to correct its pressure), 6 runs (98 to 101 atoms): 4,163 to 8,257 s each on 16 vCPUs (AMD EPYC).", "r²SCAN+rVV10 relaxation in VASP, 6 runs (98 to 101 atoms): 779 to 5,258 s each on 16 vCPUs (AMD EPYC, Intel Xeon).", "r²SCAN response to a field in VASP, 4 runs (98 to 101 atoms): 2,225 to 2,894 s each on 16 vCPUs (AMD EPYC).", "r²SCAN+rVV10 force constants in VASP, 4 runs (98 to 101 atoms): 1,489 to 2,878 s each on 16 vCPUs (AMD EPYC, Intel Xeon).", "r²SCAN+rVV10 elastic constants in VASP, 6 runs (98 to 101 atoms): 2,286 to 3,438 s each on 16 vCPUs (AMD EPYC, Intel Xeon).", "HSE06 levels in VASP, 4 runs (98 to 101 atoms): 217 to 477 s each on 16 vCPUs (AMD EPYC, Intel Xeon).", "r²SCAN optical spectrum in VASP, 4 runs (98 to 101 atoms): 1,367 to 3,530 s each on 16 vCPUs (AMD EPYC, Intel Xeon)."]}